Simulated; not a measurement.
{"formula": "LiMo2SbO8", "space_group": "C2/c", "property": "band gap under pressure", "method": {"name": "r²SCAN, from cells of slightly less and more volume with the shape and atoms relaxed, at 0 K", "program": "dft", "known_error": "In our tests of r²SCAN on nine mostly stiff crystals without moments, the gap's dE/d ln V was on average 1.0 eV from the measured one and its dE/dP 7 meV per GPa, though a soft crystal's error per GPa can be many times that."}, "notes": ["The slopes leave out spin–orbit coupling, which can change them.", "The remaining notes are on the crystal's structure and ground state.", "The gap in r²SCAN is typically 20 to 30% too narrow, by our tests."], "values": {"gap_slope_with_pressure_meV_per_GPa": -16.7, "gap_slope_with_log_volume_eV": 1.09, "least_direct_gap_slope_with_log_volume_eV": 1.11, "hydrostatic_bulk_modulus_GPa": 65.4}, "structure": {"cell": {"a": 21.672, "b": 4.943, "c": 5.56, "beta": 100.37}, "sites": [["Li", "4c", 0.25, 0.25, 0], ["Mo", "8f", 0.1387, 0.2481, 0.2825], ["Sb", "4e", 0, 0.69, 0.25], ["O", "8f", 0.0526, 0.4097, 0.1175], ["O", "8f", 0.1048, 0.0454, 0.487], ["O", "8f", 0.1612, 0.4542, 0.9551], ["O", "8f", 0.2102, 0.0931, 0.2811]], "relaxed_in": "r²SCAN", "starting_structure": "a calculated one from the Materials Project"}, "ground_state": {"method": "r²SCAN", "program": "dft", "energy_above_hull_meV_per_atom": 6, "band_gap_eV": 2.09, "band_gap_with_spin_orbit_eV": 2.07, "magnetic_order": "none"}, "notes_on_the_results": {"notes": ["With 2% less and more volume (steps of 0.02 in ln V), and the shape and atoms relaxed, the pressure changes by +1.39 and −1.22 GPa, which is a bulk modulus of 65.4 GPa. Each 1% of volume changes a by 0.39%, b by 0.31% and c by 0.30%, and the angles too.", "The r²SCAN gap changes by −23 meV when squeezed and by +21 meV when stretched, so dE/d ln V is 1.09 eV and dE/dP is −16.7 meV per GPa.", "The least direct gap changes by −23 meV when squeezed and by +21 meV when stretched, so its dE/d ln V is 1.11 eV and its dE/dP is −17.0 meV per GPa."]}, "run_times": {"this_property": ["r²SCAN relaxation in a fixed cell, 7 runs (24 atoms, 144 k-points): from 19 s to 40 s (both of those: 7 steps) on 16 vCPUs (AMD EPYC), summing to 3.0 min.", "r²SCAN single point with band energies, 3 runs (24 atoms, 36 k-points, bands at 37 k-points): 8 to 10 s each on 16 vCPUs (AMD EPYC), summing to 27 s.", "Together these used 55 vCPU-minutes."]}}